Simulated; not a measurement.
{"material": "amorphous Y₂Zr₂O₇ on Ge", "family": "amorphous insulators on silicon, germanium and other cubic channels", "design": {"channel": "Ge", "host": "Zr", "guest": "Y", "share": 0.5, "nitrogen": 0}, "what": "one cell of amorphous Y₂Zr₂O₇", "formula": "Y18Zr18O63", "method": "Quenched from the melt with the learned potential PET-MAD, which also gave the vibrations, and relaxed with its cell in r²SCAN (our DFT code). The gap with vibrations is from one snapshot, so its difference from the gap at rest is noisy. A gap is at Γ. It passes over one filled level for every 20 anions, and up to as many empty ones that are spread over fewer than ten atoms. The optical permittivity is from r²SCAN in VASP.", "check_against_measurements": {"summary": "This method failed its check, against internal photoemission from one group on 12 channels and photoemission from seven groups on silicon. Between channels, a change in the insulator's conduction edge over the channel's valence edge was 0.68 eV off (root mean square), where 0.5 was allowed and predicting no change gives 0.70. A change of insulator was 0.69 eV off for electrons, against 0.64, and 0.87 for holes, against 0.92. Without silica, both were about twice as far off as predicting no change. Against internal photoemission, the conduction edges of insulators other than silica lay 0.5 eV too low on silicon, on average, and 0.5 eV too high on germanium. Barriers for holes were 0.7 eV too high on average, and Al₂O₃'s and HfO₂'s on silicon 0.9 to 2.3 eV too high. Nine of the alloy channels weren't compared, SiGe among them. The channel's gap, which the barrier for electrons subtracts, is unchecked, as are the density, the permittivity and the bonds.", "properties": {}}, "caveats": ["By our own rule, a cell is partly crystallised if its cations' strongest Bragg peak is over half a perfect crystal's. Glassy ones have 0.15 to 0.4 of it, and some lie between.", "The hybrid's gaps of these glasses can miss those of real films by about 2 eV either way. Silica's is 9.9 eV against a measured 8.9 (Afanas'ev and Stesmans, 2000)."], "quench_ps": 13.8, "partly_crystallised": false, "density_g_cm3": 5.039, "optical_permittivity_zz": 4.023, "gap_ev": {"r2scan": 4.3, "hse06": 5.329, "dielectric_dependent_pbe0": 6.072, "dielectric_dependent_pbe0_with_vibrations": 5.85}, "cations": {"Y": {"anions_around": 6.778, "median_bond_angstrom": 2.304}, "Zr": {"anions_around": 5.944, "median_bond_angstrom": 2.108}}, "largest_force_left_ev_angstrom": 0.054, "structure_from_learned_potential": {"lattice_angstrom": [[11.147, 0.0, 0.0], [0.0, 11.147, 0.0], [0.0, 0.0, 11.147]], "sites_fractional": [["O", 0.0992, 0.719, 0.774], ["Y", 0.0427, 0.2532, 0.8576], ["Y", 0.6152, 0.8237, 0.3795], ["O", 0.2805, 0.8983, 0.293], ["O", 0.7323, 0.051, 0.0031], ["O", 0.067, 0.6374, 0.9983], ["O", 0.4303, 0.444, 0.7134], ["Y", 0.7955, 0.983, 0.5774], ["O", 0.9028, 0.8687, 0.7277], ["O", 0.4294, 0.1443, 0.3003], ["Zr", 0.8257, 0.1847, 0.0984], ["O", 0.6859, 0.169, 0.5742], ["O", 0.5222, 0.9036, 0.2221], ["O", 0.9744, 0.5992, 0.4828], ["O", 0.1835, 0.1617, 0.9734], ["Y", 0.892, 0.7058, 0.3194], ["O", 0.875, 0.3436, 0.0383], ["O", 0.3303, 0.4898, 0.9696], ["Zr", 0.5396, 0.8879, 0.6934], ["O", 0.9467, 0.0965, 0.7457], ["O", 0.1882, 0.1939, 0.4812], ["Y", 0.3933, 0.5827, 0.578], ["O", 0.4536, 0.9737, 0.5346], ["O", 0.6817, 0.0146, 0.4046], ["Zr", 0.7827, 0.4259, 0.8908], ["O", 0.8311, 0.8391, 0.9573], ["O", 0.8222, 0.5295, 0.2386], ["O", 0.2124, 0.7043, 0.4921], ["Zr", 0.1375, 0.5446, 0.421], ["Zr", 0.689, 0.4826, 0.3882], ["Y", 0.1721, 0.7588, 0.1258], ["Zr", 0.947, 0.4559, 0.6327], ["O", 0.7414, 0.456, 0.7168], ["O", 0.1066, 0.3804, 0.0277], ["O", 0.1439, 0.9411, 0.5303], ["O", 0.6671, 0.836, 0.5745], ["O", 0.3701, 0.9136, 0.7746], ["Y", 0.1705, 0.5291, 0.8383], ["O", 0.1511, 0.1232, 0.2259], ["O", 0.9515, 0.1021, 0.9834], ["O", 0.5821, 0.5042, 0.2354], ["Zr", 0.2752, 0.3328, 0.0179], ["Y", 0.9897, 0.4927, 0.1251], ["O", 0.4486, 0.2422, 0.5595], ["Zr", 0.0993, 0.0251, 0.0642], ["Zr", 0.0787, 0.1111, 0.6122], ["Y", 0.3341, 0.0844, 0.8722], ["O", 0.0756, 0.3949, 0.3176], ["Zr", 0.5856, 0.1627, 0.9548], ["Zr", 0.2028, 0.2722, 0.3204], ["O", 0.2859, 0.4432, 0.4589], ["Y", 0.4679, 0.5971, 0.8904], ["O", 0.2124, 0.1295, 0.7254], ["O", 0.9659, 0.4371, 0.8207], ["Zr", 0.2461, 0.803, 0.8498], ["Zr", 0.3079, 0.8632, 0.462], ["O", 0.6305, 0.2944, 0.3663], ["O", 0.2701, 0.9569, 0.0513], ["O", 0.484, 0.1869, 0.8071], ["O", 0.6234, 0.4768, 0.9702], ["Zr", 0.5367, 0.1279, 0.4584], ["Y", 0.0371, 0.9965, 0.3509], ["O", 0.5545, 0.7143, 0.7398], ["Zr", 0.942, 0.7195, 0.88], ["O", 0.1272, 0.5018, 0.6261], ["Y", 0.6498, 0.8763, 0.0661], ["O", 0.5816, 0.5084, 0.5313], ["Zr", 0.8459, 0.9917, 0.8566], ["Y", 0.7043, 0.6417, 0.6306], ["O", 0.0259, 0.2887, 0.6424], ["Y", 0.5059, 0.318, 0.2126], ["Y", 0.0254, 0.7617, 0.5951], ["Y", 0.2789, 0.316, 0.634], ["O", 0.0882, 0.8779, 0.9406], ["O", 0.6525, 0.2385, 0.1126], ["O", 0.729, 0.7589, 0.2079], ["O", 0.4206, 0.2087, 0.0464], ["Y", 0.8092, 0.22, 0.4196], ["O", 0.22, 0.3407, 0.824], ["O", 0.9188, 0.8542, 0.4455], ["Zr", 0.6868, 0.5918, 0.1087], ["O", 0.3169, 0.6565, 0.7591], ["O", 0.0357, 0.8936, 0.186], ["O", 0.9378, 0.0929, 0.4912], ["O", 0.085, 0.6344, 0.2583], ["Y", 0.5869, 0.3188, 0.683], ["O", 0.581, 0.7057, 0.0166], ["O", 0.4485, 0.7461, 0.4702], ["O", 0.8293, 0.4028, 0.4866], ["O", 0.6767, 0.9818, 0.7685], ["O", 0.5001, 0.001, 0.0035], ["O", 0.8369, 0.5865, 0.9879], ["O", 0.7316, 0.6582, 0.4307], ["Zr", 0.3982, 0.0134, 0.17], ["O", 0.8902, 0.637, 0.7101], ["O", 0.715, 0.2575, 0.8597], ["O", 0.3133, 0.7264, 0.9888], ["O", 0.3102, 0.3561, 0.2016], ["O", 0.8931, 0.1403, 0.2529]]}, "structure_after_r2scan": {"lattice_angstrom": [[11.151, -0.05, 0.117], [-0.05, 11.444, 0.046], [0.117, 0.046, 10.978]], "sites_fractional": [["O", 0.0959, 0.7035, 0.7737], ["Y", 0.0346, 0.2474, 0.8953], ["Y", 0.6119, 0.8158, 0.377], ["O", 0.2849, 0.9398, 0.3518], ["O", 0.7256, 0.0551, 0.0032], ["O", 0.0718, 0.6117, 0.9993], ["O", 0.4162, 0.4304, 0.7052], ["Y", 0.7999, 0.9793, 0.5494], ["O", 0.9041, 0.8989, 0.7082], ["O", 0.4703, 0.1303, 0.2855], ["Zr", 0.8248, 0.1902, 0.1086], ["O", 0.702, 0.1613, 0.5634], ["O", 0.5092, 0.8744, 0.2186], ["O", 0.9777, 0.6077, 0.5005], ["O", 0.1945, 0.1238, 0.9661], ["Y", 0.896, 0.7116, 0.3122], ["O", 0.8816, 0.3314, 0.0168], ["O", 0.3135, 0.494, 0.9851], ["Zr", 0.5462, 0.8752, 0.6868], ["O", 0.962, 0.1158, 0.7644], ["O", 0.1676, 0.2117, 0.4551], ["Y", 0.4051, 0.5904, 0.5839], ["O", 0.4735, 0.9887, 0.5477], ["O", 0.6821, 0.9957, 0.3868], ["Zr", 0.7796, 0.426, 0.8868], ["O", 0.8375, 0.8429, 0.9509], ["O", 0.8199, 0.5348, 0.235], ["O", 0.2066, 0.7233, 0.5038], ["Zr", 0.1421, 0.5558, 0.4283], ["Zr", 0.6858, 0.4852, 0.3808], ["Y", 0.1726, 0.7393, 0.1173], ["Zr", 0.9422, 0.4576, 0.6281], ["O", 0.7487, 0.4576, 0.7108], ["O", 0.1039, 0.3292, 0.0903], ["O", 0.1386, 0.9494, 0.5653], ["O", 0.6777, 0.8305, 0.5737], ["O", 0.3516, 0.906, 0.7417], ["Y", 0.1713, 0.5157, 0.8228], ["O", 0.1171, 0.096, 0.2202], ["O", 0.948, 0.0892, 0.0042], ["O", 0.5777, 0.5063, 0.2284], ["Zr", 0.2789, 0.3316, 0.023], ["Y", 0.9876, 0.4795, 0.1384], ["O", 0.4606, 0.2479, 0.5359], ["Zr", 0.0977, 0.9994, 0.0658], ["Zr", 0.0665, 0.1291, 0.6051], ["Y", 0.3286, 0.09, 0.8237], ["O", 0.0644, 0.4168, 0.332], ["Zr", 0.5817, 0.1669, 0.9534], ["Zr", 0.1394, 0.2651, 0.2813], ["O", 0.3043, 0.4839, 0.4539], ["Y", 0.4632, 0.5997, 0.9017], ["O", 0.2203, 0.163, 0.6877], ["O", 0.97, 0.4295, 0.8155], ["Zr", 0.2448, 0.7892, 0.8374], ["Zr", 0.3099, 0.8816, 0.5147], ["O", 0.6503, 0.3021, 0.3649], ["O", 0.2566, 0.9217, 0.107], ["O", 0.4899, 0.1804, 0.7943], ["O", 0.6244, 0.4882, 0.9638], ["Zr", 0.5585, 0.125, 0.45], ["Y", 0.0738, 0.9659, 0.3625], ["O", 0.5521, 0.7024, 0.7376], ["Zr", 0.9438, 0.709, 0.8939], ["O", 0.1307, 0.4762, 0.6192], ["Y", 0.6438, 0.8794, 0.0605], ["O", 0.5823, 0.5105, 0.5335], ["Zr", 0.8432, 0.9931, 0.851], ["Y", 0.7094, 0.6398, 0.627], ["O", 0.9716, 0.288, 0.5961], ["Y", 0.5059, 0.3148, 0.2177], ["Y", 0.0186, 0.7715, 0.6031], ["Y", 0.2897, 0.3246, 0.586], ["O", 0.0972, 0.8516, 0.9455], ["O", 0.6577, 0.2466, 0.1095], ["O", 0.7308, 0.7613, 0.198], ["O", 0.441, 0.2572, 0.0299], ["Y", 0.8405, 0.2504, 0.4415], ["O", 0.2054, 0.3317, 0.8527], ["O", 0.9249, 0.8496, 0.4435], ["Zr", 0.6862, 0.5988, 0.1056], ["O", 0.3158, 0.6436, 0.7601], ["O", 0.0312, 0.8648, 0.1954], ["O", 0.9499, 0.0841, 0.4693], ["O", 0.0852, 0.6319, 0.2615], ["Y", 0.5825, 0.323, 0.6754], ["O", 0.5826, 0.7106, 0.0109], ["O", 0.4528, 0.7673, 0.508], ["O", 0.823, 0.4332, 0.4856], ["O", 0.67, 0.9687, 0.7772], ["O", 0.4828, 0.0164, 0.0155], ["O", 0.8401, 0.5808, 0.9912], ["O", 0.728, 0.6613, 0.4229], ["Zr", 0.3961, 0.9958, 0.1875], ["O", 0.8785, 0.6546, 0.7309], ["O", 0.7018, 0.2693, 0.8507], ["O", 0.3247, 0.7331, 0.9789], ["O", 0.3009, 0.315, 0.2187], ["O", 0.911, 0.2289, 0.2556]]}, "run_times": ["r²SCAN and HSE06 on the channel's crystal in our DFT code (8 atoms): 44 s on 16 vCPUs (Intel Xeon).", "melt, quench and vibrations of the glass with PET-MAD, 6 runs (99 atoms): 1,968 to 2,516 s each on 4 vCPUs (AMD EPYC).", "r²SCAN relaxation of the glass in our DFT code, 6 runs (99 atoms): 97 to 996 s each on 16 vCPUs (AMD EPYC, Intel Xeon).", "levels of the glass in our DFT code, once with HSE06 and twice with dielectric-dependent PBE0, 6 runs (99 atoms): 216 to 471 s each on 16 vCPUs (AMD EPYC, Intel Xeon).", "melt and quench of the insulator on the channel with PET-MAD, 10 runs (225 atoms): 667 to 1,393 s each on 16 vCPUs (AMD EPYC, Intel Xeon).", "r²SCAN relaxation of the stack in our DFT code, 10 runs (225 atoms): 245 to 589 s each on 16 vCPUs (AMD EPYC, Intel Xeon)."]}